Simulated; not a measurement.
{"formula": "Li2Be2O3", "space_group": "C2/c", "property": "Bader charges", "method": {"name": "r²SCAN, with Bader's analysis of the density", "program": "our DFT code", "known_error": "In our tests on over 100 crystals, our DFT code's and VASP's mean charges of an element differed by 0.01 e in the median, and by about 0.3 e at most, in perchlorates, where our DFT code's match a calculation with all the electrons."}, "notes": ["A Bader charge is not an oxidation state: in a salt it's usually smaller, and in an alloy it also counts how the atoms share the space.", "Our own script averages the atoms' charges, and gives any maximum of the density on a bond between two like atoms of a non-metal or metalloid to those atoms.", "The remaining notes are on the crystal's structure and ground state.", "The gap in r²SCAN is typically 20 to 30% too narrow, by our tests."], "structure": {"cell": {"a": 10.525, "b": 9.002, "c": 4.77, "beta": 116.23}, "sites": [["Li", "4e", 0, 0.0758, 0.25], ["Li", "4e", 0, 0.7832, 0.25], ["Li", "8f", 0.0876, 0.4126, 0.6199], ["Be", "8f", 0.1809, 0.2366, 0.2586], ["Be", "8f", 0.209, 0.0752, 0.7959], ["O", "8f", 0.1227, 0.3851, 0.0564], ["O", "8f", 0.1459, 0.2173, 0.5574], ["O", "8f", 0.149, 0.0771, 0.0678]], "relaxed_in": "r²SCAN", "starting_structure": "a calculated one from the Alexandria database"}, "values": {"mean_charges_e": {"Li": 0.89, "Be": 1.75, "O": -1.76}, "mean_basin_volumes_Å3": {"Li": 2.8, "Be": 1.4, "O": 14.1}}, "ground_state": {"method": "r²SCAN", "program": "our DFT code", "energy_above_hull_meV_per_atom": 9, "magnetic_order": "none"}, "run_times": {"this_property": ["Our DFT code, r²SCAN single point with Bader charges (28 atoms, 180 k-points): 7 s on 16 vCPUs (Intel Xeon)."]}}